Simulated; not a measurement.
{"formula": "CuFe5(PO4)6", "space_group": "R3", "property": "electric field gradients and quadrupole couplings", "method": {"name": "r²SCAN+U (U = 3 eV on Cu and 2.5 eV on Fe)", "program": "dft", "known_error": "In our tests on 74 crystals, none a known magnet or with a U, 83 quadrupole couplings lay typically 10% from the measured ones, but small ones can be far off, and in four salts with nearly degenerate d orbitals Fe's Mössbauer splittings were mostly 1.6 to 3 times too large."}, "notes": ["The gradients are for atoms at rest. Vzz is the tensor's principal value of largest size. A coupling is the size of eQVzz/h, for the isotope's tabulated quadrupole moment Q (Stone, IAEA, INDC(NDS)-0833, 2021). A site's number counts its element's sites in the structure's order.", "The gradients are those of the magnetic state, whose order, uneven filling of the orbitals or slight distortion can give a site a gradient or an asymmetry that the structure's symmetry forbids. Where it makes a site's atoms differ, the largest is given. An NQR line leaves out the hyperfine field of that order, which would split it.", "The remaining notes are on the crystal's structure and ground state.", "In our tests on ten oxides and oxychlorides of divalent Cu, the gap in r²SCAN with a U missed measured ones by 0.4 eV on average, and was from 1.0 too narrow to 0.4 too wide.", "r²SCAN+U can choose the wrong magnetic order, or give one to a crystal that really has none.", "Where Cu is beyond divalent, the gap and the moments can be false: r²SCAN with a U gave both to LaCuO₃, whose films are paramagnetic metals (Wang et al., arXiv:2504.07369, 2025)."], "caution": "Some of these results are doubtful; see the notes after them.", "structure": {"cell": {"a": 8.551, "c": 20.085}, "sites": [["Cu", "3a", 0, 0, 0.0021], ["Fe", "3a", 0, 0, 0.1464], ["Fe", "3a", 0, 0, 0.2922], ["Fe", "3a", 0, 0, 0.4998], ["Fe", "3a", 0, 0, 0.6462], ["Fe", "3a", 0, 0, 0.7931], ["P", "9b", -0.0008, 0.7006, 0.3955], ["P", "9b", 0.0379, 0.3701, 0.5644], ["O", "9b", 0.0054, 0.1747, 0.5746], ["O", "9b", 0.0044, 0.204, 0.9614], ["O", "9b", 0.012, 0.8355, 0.0742], ["O", "9b", 0.0095, 0.8054, 0.4577], ["O", "9b", 0.1388, 0.6776, 0.0002], ["O", "9b", 0.1454, 0.4614, 0.5026], ["O", "9b", 0.165, 0.6744, 0.385], ["O", "9b", 0.1683, 0.4855, 0.8849]], "relaxed_in": "r²SCAN+U (U = 3 eV on Cu and 2.5 eV on Fe)", "starting_structure": "a calculated one from the Alexandria database"}, "values": {"sites": {"Cu": {"Vzz_1e21_V_per_m2": 1.75, "asymmetry": 0.0, "Vzz_axis": "along c", "isotope": "63Cu", "quadrupole_coupling_size_MHz": 9.33, "highest_NQR_line_MHz": 4.66}, "Fe1": {"Vzz_1e21_V_per_m2": -2.34, "asymmetry": 0.0}, "Fe2": {"Vzz_1e21_V_per_m2": 2.66, "asymmetry": 0.0}, "Fe3": {"Vzz_1e21_V_per_m2": 2.3, "asymmetry": 0.0}, "Fe4": {"Vzz_1e21_V_per_m2": -2.32, "asymmetry": 0.0}, "Fe5": {"Vzz_1e21_V_per_m2": 2.16, "asymmetry": 0.0}, "P1": {"Vzz_1e21_V_per_m2": 2.0, "asymmetry": 0.48}, "P2": {"Vzz_1e21_V_per_m2": 2.24, "asymmetry": 0.6}, "O1": {"Vzz_1e21_V_per_m2": 9.81, "asymmetry": 0.83, "isotope": "17O", "quadrupole_coupling_size_MHz": 6.07, "highest_NQR_line_MHz": 1.65}, "O2": {"Vzz_1e21_V_per_m2": 11.7, "asymmetry": 0.43, "isotope": "17O", "quadrupole_coupling_size_MHz": 7.27, "highest_NQR_line_MHz": 2.11}, "O3": {"Vzz_1e21_V_per_m2": -10.3, "asymmetry": 0.81, "isotope": "17O", "quadrupole_coupling_size_MHz": 6.35, "highest_NQR_line_MHz": 1.73}, "O4": {"Vzz_1e21_V_per_m2": 10.2, "asymmetry": 0.13, "isotope": "17O", "quadrupole_coupling_size_MHz": 6.34, "highest_NQR_line_MHz": 1.9}, "O5": {"Vzz_1e21_V_per_m2": 10.2, "asymmetry": 0.12, "isotope": "17O", "quadrupole_coupling_size_MHz": 6.32, "highest_NQR_line_MHz": 1.89}, "O6": {"Vzz_1e21_V_per_m2": 10.2, "asymmetry": 0.14, "isotope": "17O", "quadrupole_coupling_size_MHz": 6.28, "highest_NQR_line_MHz": 1.88}, "O7": {"Vzz_1e21_V_per_m2": 9.95, "asymmetry": 0.73, "isotope": "17O", "quadrupole_coupling_size_MHz": 6.16, "highest_NQR_line_MHz": 1.7}, "O8": {"Vzz_1e21_V_per_m2": 10.2, "asymmetry": 0.71, "isotope": "17O", "quadrupole_coupling_size_MHz": 6.34, "highest_NQR_line_MHz": 1.76}}}, "ground_state": {"method": "r²SCAN+U", "program": "dft", "energy_above_hull_meV_per_atom": 70, "magnetic_order": "ferrimagnetic"}, "notes_on_the_results": {"notes": ["By Löwdin's projections, Cu's d orbitals hold 8.96 electrons, and dxy + dx²−y² − (dxz + dyz)/2 − dz² is −0.02, with z along the axis of Vzz. These counts move charge from anions to cations, so they compare only between sites with like neighbours, and to about 0.03 electron. A positive imbalance makes Vzz more positive, but uneven p orbitals, which aren't counted, often outweigh it.", "Where the asymmetry is near 1, Vzz's sign and axis say little."]}, "run_times": {"this_property": ["r²SCAN+U single point with electric field gradients (36 atoms, 98 k-points, spin-polarised): 66 s on 16 vCPUs (AMD EPYC).", "r²SCAN+U single point (36 atoms, 98 k-points, spin-polarised): 87 s on 16 vCPUs (AMD EPYC).", "Together these used 41 vCPU-minutes."]}}